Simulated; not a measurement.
{"material": "amorphous SiO₂/largely crystalline HfO₂ with an oxide layer of 50% Nb and 50% Tl", "family": "dipole layers between amorphous silica and largely crystalline hafnia", "design": {"dopant": "Nb", "codopant": "Tl", "share": 50}, "added_cations_1e14_per_cm2": {"Nb": 3.63, "Tl": 3.63}, "method": "Learned potentials made this structure. NEP89 quenched the two films, and PET-MAD relaxed them, and then, with every mass set to 25 u, melted the middle of the stack at 5000 K, held it at 3200 K for 4.5 ps, cooled it to 1400 K in 9 ps and then to 100 K, and relaxed it. r²SCAN at 500 eV (PAW, Γ point, dipole correction) then relaxed it for up to 12 steps, towards 0.12 eV/Å. Atoms tagged 0 stayed where the potentials put them, and those tagged 2 moved as one body. The undoped stacks' and crystalline oxides' values were calculated beforehand in the DFT code, with the same PAW files. A threshold shift is the vacuum step of a blank, which is the same stack with a layer of HfO₂, less this stack's.", "check_against_measurements": "This method missed its check: for six elements, differences between mean shifts were 0.32 V off, where 0.25 was allowed and predicting no change gives 0.44. That supports a large change's direction, and not its size. The other quantities are unchecked. No measured shift was compared for Nb. No measured shift was compared for Tl.", "limits": "There is no silicon channel, gate metal or fixed charge, and the layer was put at the interface by hand. The potentials have no explicit long-range electrostatics. PET-MAD's energies favour large dipoles more than r²SCAN's do, so it probably exaggerates differences between layers. The slab's free faces can set its gap. The melt's height is fixed by an assumed volume for each oxide, which the added thickness mostly repeats.", "note": "This is one small glass. Its step scatters from glass to glass by 0.6 to 1.2 V, depending on the layer, so only the mean of many is a prediction. A state's shares are as the DFT code divides it among the atoms, and another division would give other shares.", "zero_of_the_shifts": "The blank only adds HfO₂ to HfO₂, which should shift nothing, yet its vacuum step lies 0.26 ± 0.05 V from that of the stack with no layer, for an unknown cause. So the zero of these shifts is unsure by about that much, and those from the blank were mostly more negative than the measured ones.", "threshold_shift_of_all_cells_V": {"mean": -0.577, "standard_error": 0.077, "cells": 125, "mean_from_the_stack_with_no_layer": -0.313}, "r2SCAN": {"vacuum_step_hafnia_less_silica_eV": 0.011, "slab_gap_eV": 3.659, "highest_filled_state_shares": {"O": 0.95, "Si": 0.0, "Hf": 0.04, "Tl": 0.0, "Nb": 0.0}, "lowest_empty_state_shares": {"O": 0.36, "Si": 0.0, "Hf": 0.03, "Tl": 0.08, "Nb": 0.53}, "threshold_shift_V": -1.065, "largest_force_left_eV_per_angstrom": 0.34, "dopants": {"Nb": {"effective_coordination_number": 4.31, "oxygen_bond_angstrom": 1.898, "share_of_its_oxygens_on_Si": 0.0, "share_of_its_oxygens_on_Hf": 0.71}, "Tl": {"effective_coordination_number": 3.67, "oxygen_bond_angstrom": 2.682, "share_of_its_oxygens_on_Si": 0.0, "share_of_its_oxygens_on_Hf": 0.77}}, "Si_O_Si_bridges": 48, "oxygens_on_one_Si": 0, "O_O_bonds": 0}, "structure_from_the_learned_potentials": {"cell_angstrom": [10.5, 10.5, 30.0], "elements": "O Si O O O Si Si Si Si O O Si O O Si O O Si O O O Si O O O O O Si Si Si O O O O O Si O Si O Si O O O Si Si O O O Si Si O O Si O Si O O O O O O Si O O Si O O O O O O Si Hf O O Hf O Hf O Hf O O Hf O Hf O O O O O Hf Hf Hf O O Hf O O O Hf O Hf O Hf O O O O Hf Hf Hf Hf O Hf O O O Hf O O O O O Hf O Hf O O O O Hf O O O O Hf O O O O O Hf O O Tl O Tl Nb Nb O O O O Tl O O O Nb O Tl Nb O O O", "tags": "00010110100001111010110111100011010001011100000110011110100001100101011122221121112222111111222122112222111122111222211221212211111221112122221111111111111111111111", "positions_angstrom": [[9.705, 2.914, 5.524], [5.353, 4.503, 6.935], [2.316, 9.972, 6.049], [6.138, 3.695, 10.839], [0.91, 6.389, 7.864], [9.189, 6.252, 12.051], [5.216, 10.438, 11.953], [0.956, 6.766, 6.265], [1.597, 7.031, 11.896], [6.154, 0.969, 8.13], [7.594, 1.298, 5.962], [10.492, 2.656, 8.674], [0.578, 3.699, 7.579], [7.606, 8.624, 10.513], [4.93, 2.653, 11.126], [1.524, 7.233, 10.286], [2.164, 10.101, 10.48], [9.18, 1.547, 6.3], [5.251, 10.089, 10.358], [6.654, 5.392, 6.555], [1.073, 3.645, 11.907], [2.246, 9.9, 12.094], [1.204, 1.643, 9.052], [0.927, 0.154, 12.746], [8.081, 7.282, 12.71], [5.56, 1.53, 12.118], [9.111, 4.624, 12.272], [7.882, 5.614, 7.561], [3.874, 9.891, 6.585], [2.011, 6.292, 9.05], [0.146, 6.736, 12.551], [6.407, 6.268, 10.204], [5.508, 2.968, 6.418], [2.57, 5.77, 12.215], [10.183, 0.298, 5.951], [0.75, 9.684, 6.514], [4.953, 0.424, 5.882], [7.729, 7.174, 9.822], [9.308, 1.839, 7.899], [2.399, 4.388, 11.358], [10.143, 0.07, 10.414], [3.671, 3.471, 11.723], [0.666, 5.363, 5.442], [6.073, 1.426, 6.564], [3.725, 6.947, 6.748], [9.153, 5.271, 6.716], [5.13, 4.514, 8.556], [2.252, 4.83, 9.784], [9.995, 3.405, 11.601], [10.303, 4.247, 6.257], [4.221, 5.457, 6.29], [9.877, 3.362, 9.988], [0.979, 0.088, 9.475], [8.887, 9.831, 12.536], [6.315, 4.741, 9.64], [3.804, 10.355, 8.149], [9.549, 1.962, 12.199], [2.442, 7.147, 5.812], [4.506, 8.368, 6.51], [0.769, 9.697, 8.147], [0.193, 8.203, 6.048], [7.704, 8.795, 12.143], [6.295, 9.44, 12.65], [7.91, 7.113, 8.211], [4.909, 0.551, 9.099], [2.159, 8.361, 12.561], [7.689, 4.542, 8.782], [4.383, 1.932, 9.781], [3.37, 6.848, 8.344], [3.714, 10.356, 12.575], [9.061, 6.476, 10.451], [9.966, 0.404, 11.995], [0.93, 6.531, 24.119], [0.922, 2.529, 22.551], [0.93, 5.054, 22.736], [4.428, 1.277, 24.132], [6.18, 1.1, 20.707], [2.736, 10.136, 19.187], [2.68, 5.381, 24.552], [1.139, 2.258, 20.478], [4.503, 0.709, 18.837], [7.741, 0.71, 18.846], [6.178, 3.94, 23.025], [6.18, 0.129, 24.558], [0.927, 1.274, 24.131], [7.926, 10.308, 22.737], [7.943, 3.59, 18.918], [2.801, 3.628, 20.766], [2.648, 8.888, 20.899], [8.85, 0.917, 14.834], [6.182, 4.835, 19.131], [4.509, 2.29, 20.36], [7.929, 6.53, 24.122], [4.425, 7.778, 22.544], [0.928, 10.309, 22.73], [9.639, 4.867, 19.239], [2.677, 2.571, 24.506], [7.924, 2.53, 22.546], [7.928, 8.677, 18.774], [9.531, 10.132, 18.836], [6.181, 7.82, 24.499], [7.928, 1.279, 24.13], [4.429, 10.305, 22.743], [2.678, 3.939, 23.03], [9.606, 3.639, 20.91], [4.35, 8.636, 19.052], [2.752, 1.043, 20.722], [9.871, 9.366, 16.812], [6.178, 9.192, 23.027], [9.678, 9.195, 23.016], [6.13, 10.064, 19.254], [2.467, 5.226, 18.857], [6.264, 6.391, 20.568], [4.429, 6.525, 24.127], [2.672, 7.823, 24.497], [9.671, 2.575, 24.508], [7.924, 7.78, 22.537], [0.816, 7.652, 20.39], [0.649, 6.292, 18.72], [9.68, 5.385, 24.55], [4.428, 5.054, 22.736], [5.964, 5.982, 17.223], [9.679, 7.826, 24.487], [4.324, 7.3, 20.543], [4.425, 2.526, 22.546], [2.677, 9.191, 23.022], [2.431, 6.423, 20.576], [9.818, 1.342, 17.418], [10.055, 4.058, 17.067], [6.246, 8.905, 20.89], [7.967, 7.486, 20.49], [9.68, 0.131, 24.547], [6.179, 5.379, 24.55], [9.642, 6.35, 20.718], [1.674, 1.456, 18.505], [7.959, 2.188, 20.393], [2.674, 0.128, 24.55], [8.046, 6.158, 18.695], [7.928, 5.058, 22.734], [0.931, 7.78, 22.533], [6.175, 2.571, 24.501], [9.677, 3.942, 23.031], [6.191, 3.66, 20.894], [4.348, 5.651, 19.352], [0.43, 6.961, 16.111], [0.894, 9.202, 19.029], [7.894, 3.082, 16.208], [10.202, 0.426, 15.823], [0.992, 2.826, 17.215], [4.983, 3.269, 18.643], [5.963, 8.862, 17.128], [1.177, 1.732, 15.65], [0.896, 3.767, 19.132], [4.203, 5.303, 15.122], [8.252, 7.142, 15.831], [9.554, 8.961, 20.797], [2.471, 3.955, 17.101], [4.016, 8.182, 16.876], [4.179, 7.725, 15.155], [4.362, 1.868, 16.585], [7.239, 7.36, 17.232], [9.859, 1.161, 20.22], [2.979, 6.708, 17.455], [2.919, 9.664, 17.065]]}, "structure_after_r2SCAN": {"cell_angstrom": [10.5, 10.5, 30.0], "elements": "O Si O O O Si Si Si Si O O Si O O Si O O Si O O O Si O O O O O Si Si Si O O O O O Si O Si O Si O O O Si Si O O O Si Si O O Si O Si O O O O O O Si O O Si O O O O O O Si Hf O O Hf O Hf O Hf O O Hf O Hf O O O O O Hf Hf Hf O O Hf O O O Hf O Hf O Hf O O O O Hf Hf Hf Hf O Hf O O O Hf O O O O O Hf O Hf O O O O Hf O O O O Hf O O O O O Hf O O Tl O Tl Nb Nb O O O O Tl O O O Nb O Tl Nb O O O", "tags": "00010110100001111010110111100011010001011100000110011110100001100101011122221121112222111111222122112222111122111222211221212211111221112122221111111111111111111111", "positions_angstrom": [[9.705, 2.914, 5.524], [5.353, 4.503, 6.935], [2.316, 9.972, 6.049], [6.143, 3.708, 10.836], [0.91, 6.389, 7.864], [9.222, 6.257, 12.061], [5.28, 10.451, 11.938], [0.956, 6.766, 6.265], [1.637, 7.038, 11.867], [6.154, 0.969, 8.13], [7.594, 1.298, 5.962], [10.492, 2.656, 8.674], [0.578, 3.699, 7.579], [7.635, 8.618, 10.521], [4.942, 2.659, 11.116], [1.552, 7.262, 10.263], [2.224, 10.111, 10.443], [9.18, 1.547, 6.3], [5.284, 10.092, 10.343], [6.654, 5.392, 6.555], [1.09, 3.644, 11.892], [2.336, 9.889, 12.044], [1.204, 1.643, 9.052], [1.045, 0.143, 12.772], [8.094, 7.266, 12.706], [5.599, 1.546, 12.096], [9.142, 4.627, 12.275], [7.882, 5.614, 7.561], [3.874, 9.891, 6.585], [2.011, 6.292, 9.05], [0.186, 6.755, 12.489], [6.41, 6.275, 10.197], [5.508, 2.968, 6.418], [2.605, 5.778, 12.179], [10.183, 0.298, 5.951], [0.75, 9.684, 6.514], [4.953, 0.424, 5.882], [7.744, 7.171, 9.828], [9.308, 1.839, 7.899], [2.414, 4.392, 11.35], [10.22, 0.061, 10.503], [3.681, 3.47, 11.702], [0.666, 5.363, 5.442], [6.073, 1.426, 6.564], [3.725, 6.947, 6.748], [9.153, 5.271, 6.716], [5.13, 4.514, 8.556], [2.244, 4.829, 9.772], [10.014, 3.417, 11.582], [10.303, 4.247, 6.257], [4.221, 5.457, 6.29], [9.886, 3.394, 9.969], [0.988, 0.086, 9.49], [8.956, 9.781, 12.54], [6.316, 4.75, 9.638], [3.804, 10.355, 8.149], [9.566, 1.976, 12.153], [2.442, 7.147, 5.812], [4.506, 8.368, 6.51], [0.769, 9.697, 8.147], [0.193, 8.203, 6.048], [7.749, 8.785, 12.153], [6.374, 9.502, 12.639], [7.91, 7.113, 8.211], [4.909, 0.551, 9.099], [2.222, 8.362, 12.533], [7.689, 4.542, 8.782], [4.387, 1.93, 9.778], [3.37, 6.848, 8.344], [3.783, 10.342, 12.555], [9.063, 6.453, 10.453], [10.014, 0.414, 12.106], [2.342, 6.168, 23.454], [2.334, 2.166, 21.886], [2.342, 4.691, 22.07], [5.84, 0.914, 23.466], [7.573, 0.745, 20.057], [4.136, 9.784, 18.491], [4.091, 5.017, 23.886], [2.542, 1.91, 19.811], [5.905, 0.36, 18.18], [9.148, 0.359, 18.23], [7.589, 3.577, 22.36], [7.592, -0.235, 23.892], [2.338, 0.91, 23.465], [9.338, 9.944, 22.071], [9.342, 3.249, 18.255], [4.214, 3.268, 20.105], [4.065, 8.533, 20.206], [9.719, 0.793, 14.477], [7.586, 4.495, 18.505], [5.895, 1.931, 19.706], [9.34, 6.166, 23.456], [5.836, 7.414, 21.878], [2.34, 9.946, 22.064], [11.048, 4.517, 18.574], [4.088, 2.207, 23.84], [9.335, 2.167, 21.88], [9.306, 8.326, 18.104], [10.929, 9.799, 18.207], [7.592, 7.457, 23.834], [9.339, 0.915, 23.464], [5.841, 9.942, 22.077], [4.09, 3.575, 22.364], [11.012, 3.283, 20.237], [5.79, 8.274, 18.362], [4.139, 0.682, 20.039], [11.11, 9.138, 16.114], [7.59, 8.829, 22.362], [11.089, 8.831, 22.35], [7.534, 9.734, 18.628], [3.883, 4.874, 18.184], [7.673, 6.037, 19.927], [5.84, 6.162, 23.461], [4.084, 7.46, 23.831], [11.082, 2.211, 23.842], [9.336, 7.417, 21.871], [2.229, 7.299, 19.718], [2.062, 5.955, 18.05], [11.091, 5.022, 23.884], [5.839, 4.69, 22.071], [7.342, 5.659, 16.572], [11.09, 7.462, 23.821], [5.729, 6.958, 19.876], [5.836, 2.163, 21.881], [4.088, 8.828, 22.356], [3.833, 6.069, 19.9], [11.181, 1.093, 16.866], [11.465, 3.786, 16.438], [7.648, 8.546, 20.231], [9.374, 7.134, 19.828], [11.091, -0.233, 23.882], [7.59, 5.015, 23.884], [11.055, 6.007, 20.047], [3.084, 1.115, 17.808], [9.365, 1.848, 19.733], [4.085, -0.235, 23.885], [9.435, 5.809, 18.041], [9.339, 4.694, 22.068], [2.342, 7.416, 21.867], [7.587, 2.208, 23.835], [11.088, 3.579, 22.365], [7.596, 3.301, 20.23], [5.753, 5.305, 18.706], [1.88, 6.731, 15.544], [2.289, 8.842, 18.323], [9.222, 3.266, 15.472], [11.248, 0.256, 15.198], [2.36, 2.488, 16.535], [6.375, 2.93, 17.992], [7.375, 8.487, 16.363], [2.294, 1.478, 14.911], [2.309, 3.424, 18.472], [5.636, 4.925, 14.524], [9.655, 6.671, 15.172], [10.958, 8.614, 20.119], [3.879, 3.576, 16.42], [5.439, 7.821, 16.189], [5.504, 7.329, 14.466], [5.865, 1.571, 15.966], [8.649, 7.008, 16.564], [11.274, 0.811, 19.583], [4.395, 6.345, 16.786], [4.36, 9.305, 16.388]]}, "run_times": ["melt and quench of 2 cells with the learned potential PET-MAD, 64 runs (164 atoms): 2,164 to 11,485 s each on 4 vCPUs (AMD EPYC, Intel Xeon).", "r²SCAN relaxation, 126 runs (164 atoms): 118 to 1,470 s each on 16 vCPUs (AMD EPYC, Intel Xeon).", "HSE06 single point, 4 runs (164 atoms): 446 to 1,003 s each on 16 vCPUs (AMD EPYC, Intel Xeon)."]}